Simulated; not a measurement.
{"formula": "Sc2SnAs", "space_group": "Cmcm", "property": "relaxed structure and formation energy", "method": {"name": "r²SCAN", "program": "dft", "known_error": "On compounds other than oxides and halides in our tests, it missed measured formation enthalpies by 0.06 eV per atom and volumes by 1.6% on average. Its competing phases and elements may have used any of our builds. Put on one zero, their energies agreed within 0.13 meV per atom in nine of ten, but about one magnetic run in fifty ended in another state."}, "notes": ["A learned potential took the relaxation's first steps, and DFT finished it. No distortion of lower symmetry was looked for, except any that an order of spins or orbitals brings, so the crystal may be unstable against one.", "The values with spin–orbit coupling rest on a further run, with no atom moved. All the others leave it out.", "The hull is built from a list of measured and predicted phases of these elements, in the same method. Most of those were relaxed by a learned potential and then loosely by DFT, which in a few left the potential's cell as it was.", "In our tests the cohesive energies of 22 transition metals missed by 0.4 eV per atom on average, and a compound carries its elements' errors in proportion.", "The states at the Fermi level are averaged over about 0.1 eV.", "A label such as Sc1 counts that element's sites, in the structure's order.", "Our list of phases has no other structure of this formula, so none was compared.", "r²SCAN puts grey tin, the reference for Sn, about 0.1 eV per atom too far below white tin, the metal (against the real difference in Mehl et al., arXiv:2010.07168). So a metal's formation energy can be about 0.1 eV too high for each Sn atom, as our fit to measured intermetallics also finds, with a wide scatter. That changes its energy above the hull only where elemental Sn is a competing phase."], "values": {"formation_energy_eV_per_atom": -1.093, "energy_above_hull_meV_per_atom": 51, "cohesive_energy_eV_per_atom": 4.64, "band_gap_eV": 0.0, "states_at_fermi_level_per_eV_per_atom": 0.37, "unenhanced_sommerfeld_coefficient_mJ_per_K2_per_mol_of_atoms": 0.87, "density_g_per_cm3": 5.28, "volume_Å3_per_atom": 22.3, "magnetic_order": "none", "formation_energy_with_spin_orbit_eV_per_atom": -1.095, "band_gap_with_spin_orbit_eV": 0.0, "states_at_fermi_level_with_spin_orbit_per_eV_per_atom": 0.37, "dimensions_of_bonding": 3, "is_polar": false, "nearest_neighbours_Å": {"Sc–As": 2.63, "Sc–Sn": 2.89}, "neighbours": {"Sc1": "1 As at 2.63 Å, 6 Sn (4 at 2.89 and 2 at 3.27 Å) and 2 Sc at 3.56 Å", "Sc2": "5 As (1 at 2.65 and 4 at 2.86 Å) and 1 Sn at 3.06 Å", "Sn": "7 Sc (4 at 2.89, 1 at 3.06 and 2 at 3.27 Å) and 2 Sn at 2.96 Å", "As": "6 Sc (1 at 2.63, 1 at 2.65 and 4 at 2.86 Å) [AsSc₆ octahedron]"}, "lowest_mixture_of_other_formulas": [{"formula": "ScAs", "space_group": "Fm-3m", "share_of_atoms": 0.5, "formation_energy_eV_per_atom": -1.593, "structure_is_from": "the Materials Project"}, {"formula": "ScSn", "space_group": "I4_1/amd", "share_of_atoms": 0.5, "formation_energy_eV_per_atom": -0.695, "structure_is_by_analogy": true}], "energy_above_that_mixture_meV_per_atom": 51}, "structure": {"cell": {"a": 4.074, "b": 21.795, "c": 4.018}, "sites": [["Sc", "4c", 0, 0.0673, 0.25], ["Sc", "4c", 0, 0.3099, 0.25], ["Sn", "4c", 0, 0.45, 0.25], ["As", "4c", 0, 0.1882, 0.25]], "relaxed_in": "r²SCAN", "before_relaxation": {"source": "a guess, made by putting other elements into a known structure and scaling its cell", "space_group": "Cmcm", "cell": {"a": 4.085, "b": 21.758, "c": 3.942}, "sites": [["Sc", "4c", 0, 0.0635, 0.25], ["Sc", "4c", 0, 0.3152, 0.25], ["Sn", "4c", 0, 0.4553, 0.25], ["As", "4c", 0, 0.1876, 0.25]]}}, "notes_on_the_results": {"notes": ["Through its 1 As, Sc1 shares corners with 5 Sc (Sc–As–Sc 91 to 180°). Through its 5 As, Sc2 shares edges with 8 Sc, and corners with 9 Sc (Sc–As–Sc 91 to 180°). That count leaves out Sn.", "The formation energy is relative to hcp Sc (ferromagnetic in r²SCAN, unlike the real metal; the moments lower that metal by about 40 meV per Sc atom), grey Sn and black As (not its usual form).", "No lower state came from starting with parallel or opposed spins."]}, "run_times": {"relaxation_and_ground_state": ["The learned potential PET-MAD, first guess at the structure, which DFT may not use (8 atoms): 12 s on 4 vCPUs (AMD EPYC).", "r²SCAN single point, 10 runs (8 atoms): from 9 s (60 k-points, spin-polarised) to 21 s (243 k-points, spin-polarised, light settings) on 4 vCPUs (AMD EPYC), summing to 2.2 min.", "r²SCAN single point, 4 runs (16 atoms, spin-polarised, light settings): from 11 s to 14 s (both of those: 100 k-points) on 16 vCPUs (AMD EPYC), summing to 52 s.", "r²SCAN relaxation (8 atoms, 243 k-points, 5 steps): 9 s on 16 vCPUs (AMD EPYC).", "r²SCAN single point with band energies (8 atoms, 240 k-points, bands at 212 k-points): 11 s on 16 vCPUs (AMD EPYC).", "r²SCAN single point with density of states (8 atoms, 100 k-points, 800-point k-mesh for the density of states): 16 s on 4 vCPUs (AMD EPYC).", "r²SCAN+SOC single point with density of states (8 atoms, 100 k-points, 800-point k-mesh for the density of states): 20 s on 16 vCPUs (AMD EPYC).", "Together these used 35 vCPU-minutes."]}}